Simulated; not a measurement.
{"formula": "ScNiIrSn", "space_group": "F-43m", "property": "band gap", "method": {"name": "HSE06, without phonons or spin–orbit coupling", "program": "dft", "known_error": "In our tests on 44 magnetic insulators of 3d metals, HSE06 missed the measured gap, mostly an edge of absorption, by 0.7 eV on average, and was usually too wide."}, "notes": ["Whether the gap is direct is judged in the zone of the magnetic cell, which is twice as large as the crystal's primitive cell and folds its bands.", "HSE06 can open a false gap in a magnetic chalcogenide, pnictide or intermetallic compound of V, Cr, Fe, Co or Ni that is really a metal, or make a real gap far too wide: in one of our tests three times the measured one.", "HSE06 with spin–orbit coupling isn't set up here for magnets.", "Spin–orbit coupling, which is left out, may change this gap.", "The remaining notes are on the crystal's structure and ground state.", "r²SCAN can give a metal moments that are too large, or that the real one lacks, and can choose the wrong order."], "structure": {"cell": {"a": 6.352}, "sites": [["Sc", "4a", 0, 0, 0], ["Ni", "4c", 0.25, 0.25, 0.25], ["Ir", "4d", 0.75, 0.75, 0.75], ["Sn", "4b", 0.5, 0.5, 0.5]], "relaxed_in": "r²SCAN", "starting_structure": "a calculated one from the Alexandria database"}, "values": {"band_gap_eV": 0.23, "gap_type": "indirect", "least_direct_gap_eV": 0.68, "band_gap_with_spin_orbit_eV": null, "sizes_of_the_largest_moments_within_atomic_spheres_μB": {"Ni": 0.96}}, "ground_state": {"method": "r²SCAN", "program": "dft", "energy_above_hull_meV_per_atom": 71, "band_gap_eV": 0.0, "band_gap_with_spin_orbit_eV": 0.0, "magnetic_order": "antiferromagnetic"}, "run_times": {"this_property": ["HSE06 single point with band energies, 4 runs (8 atoms, 108 k-points, spin-polarised): from 47 s (bands at 7 k-points) to 50 s (bands at 10 k-points) on 16 vCPUs (AMD EPYC), summing to 3.2 min.", "HSE06 single point (8 atoms, 108 k-points, spin-polarised): 36 s on 16 vCPUs (AMD EPYC).", "Together these used 61 vCPU-minutes."]}}